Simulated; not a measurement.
{"defect": "a dangling bond on N, backed by three Ga", "passivant": "H", "place": "1.2 Å into the GaN from interface 2, the N face, (000-1), of GaN under Al₂O₃", "stack": "Al₂O₃ on GaN(0001)", "series": ["one dangling bond's passivants (at H166, a dangling bond on N, backed by three Ga) in a stack of Al₂O₃ on GaN(0001), by the passivant", "H on the dangling bonds in a stack of Al₂O₃ on GaN(0001)", "H, at the dangling bond that H166 leaves in a stack of Al₂O₃ on Al₀.₂₅Ga₀.₇₅N(0001), and in stacks of the same bonding, by the channel's share of Al"], "model": "The clean cell has 285 atoms and is 11.5 × 11.5 Å in the plane. It repeats 13 Å of GaN and 11 Å of amorphous Al₂O₃, with no vacuum. The cell is a periodic stack of 13 Å of GaN(0001), at its own r²SCAN lattice in the plane, and 11 Å of amorphous Al₂O₃, of about 3.2 g/cm³. The channel's two faces have 14 Ga–O, 12 N–Al, 3 N–H and 1 Ga–H bonds. The film has just enough oxygen to close every shell. The learned potentials NEP89 and PET-MAD melted the film and cooled it over about 110 ps, with restraints that kept the faces' chosen bonds, the layers and a small dipole, and hindered its crystallising. It was chosen from several such quenches for a clean gap and a weak field in the channel, in r²SCAN. r²SCAN made and undid 24 defects in it, to let it settle, and relaxed its atoms and its period. A real interface has many local structures, and this is only one model. The disorder of so small a cell leaves a built-in field of about 0.9 V/nm in the film, in HSE06, which shifts its levels with depth. The Al₂O₃ has partly ordered, following the crystal, with its O in five planes, so it is no true glass, though its band edges are taken as the glass's.", "method": "Plane-wave PAW DFT in our DFT code, with waves that fade out about a cutoff of 510 eV and end at 561, the one k-point (¼, ¼, ¼) and 0.01 eV of Gaussian smearing. The meta-GGA r²SCAN and the screened hybrid HSE06 each relaxed all the atoms, at a fixed lattice. The learned potential PET-MAD, which knows no charge, relaxed 11 starts of the bare defect and 13 with the passivant, and proposed their forms. Rough neutral single points, and then the relaxed states' orbitals, suggested which charges could be stable with the Fermi level between about -1.5 and 4.0 eV on HSE06's scale below. No charge past ±4 was tried, nor past ±2 in a cell that differs from the clean one only by an O atom or an added H. r²SCAN relaxed the likeliest forms, and any that were built by rule, with the charge +3, +2, +1, 0 or −1 when bare and 0 with the passivant. In each charge that the passivated one held, it also relaxed any new form among the lowest two that another learned potential found from those forms and 32 or more distortions. HSE06 relaxed the lowest of them, and further starts. Each charge's lowest state was then solved again with a free spin and a search for lower electronic states. A charge counts only if it stays at the defect, and its periodic images are removed by this study's own solution of Komsa and Pasquarello's model for layered dielectrics. The single points are only of the charges that HSE06 holds. So small a cell can't show a shallow level. A layer's band edges are calculated apart, in the same functional on a k-mesh, and lined up by the potential at its inner atoms. They are the bulk material's, and lack a thin layer's confinement, though a monolayer's are those of the lone sheet. A crystal's have r²SCAN's shift from spin–orbit coupling, which nothing else has, and a glass's lie in the tails of its bands. No energy has vibrations or temperature.", "known_errors": "Against 10 measured activation energies of H₂'s reaction with dangling bonds and of the H's loss, with zero-point terms, HSE06 was 0.35 eV off on average (16% of their size). That missed our marks, but beat predicting no change between like cases. The others' mean misses were: HISS 0.36 eV (17%), r²SCAN 0.39 eV (18%). At the Si and Ge of a channel, its barriers counted from H₂ in the gas were on average 0.33 eV too low (21%), and its energies to free an H atom 0.48 eV too high (18%). Some of the measured barriers count from H₂ dissolved in the oxide, which could move that first error by 0.1 eV (6%) either way. Those are all in Si, SiGe, SiC or SiO₂, and no other material's, passivant's or step's energy was checked. r²SCAN's anharmonic X–H stretches were on average 2.6% from 12 measured ones, some of them on free surfaces. That failed our check, as it did no better between like cases than predicting no change. Against 10 measured levels of dangling bonds at Si and SiC under SiO₂, HSE06 was 0.58 eV off on average (28% of the gap). That failed our check, as it did no better between like cases than predicting no change. On Si its +1/0 levels were on average 0.31 eV too low (28%), and its 0/−1 levels 0.13 eV too high (12%). On SiC those of a C adatom over a second-layer C, which may not be the measured centre, were 2.01 eV too high (62%). On the hollow site, which was tried afterwards, its +1/0 level was 0.43 eV too low (13%), and its 0/−1 level 0.92 eV too high (28%). Against 46 measured levels of main-group defects in bulk crystals, placed in the middle of such stacks' channels, HSE06 gave a value for 43, and was 0.13 eV off on average (7% of the gap). That missed our marks, but beat predicting no change between like cases. Against 24 measured levels of transition metals placed likewise, HSE06 was 0.18 eV off on average (13% of the gap). That passed our check. Against 9 measured levels in insulators, which are less surely assigned, HSE06 gave a value for 7, and was 0.54 eV off on average (8% of the insulator's calculated gap), mostly too low. That missed our marks, but beat predicting no change between like cases. Against 36 measured valence offsets at insulators, HSE06 was 0.73 eV off on average (36% of their size), mostly too low. That missed our marks, but beat predicting no change between like cases. HSE06's isotropic hyperfine couplings were a median of 22% from 9 measured ones. That missed our marks, but beat predicting no change between like cases. This stack's HSE06 barrier for holes from GaN into amorphous Al₂O₃, at its (0001) face, is 0.65 eV (60%) under the median of 5 laboratories' measurements, which span 1.4 eV. This stack's HSE06 barrier for holes from GaN into amorphous Al₂O₃, at its (000-1) face, is 0.56 eV (28%) under one laboratory's measurement. This stack's HSE06 barrier for electrons from GaN into amorphous Al₂O₃, at its (0001) face, is 0.40 eV (18%) under one laboratory's measurement. A 4×4 k-mesh moved r²SCAN's formation energies of seven defects by up to 0.03 eV (about 1%) in a stack on Si that is 12 Å wide, and a Si vacancy's by 0.18 eV (about 5%) in one of 11 Å. The search for forms had one round unless the method says two, and it can miss a lower one, above all in a glass. After one round, a harder search put some charge over 0.1 eV lower in r²SCAN in 18 of 70 random defects, by 0.55 eV on average (19% of those formation energies) and up to 1.3. After two, a third round did so in 8 of 50 others, by 0.47 eV on average (23% of those formation energies) and up to 1.0. A state with fewer than two unpaired electrons had our DFT code's light search for lower electronic states, and its standard one lowered none of 180 such states. In 139 defects, VASP's r²SCAN levels on the same structures differed by 0.02 eV on average (0.8% of the first layer's HSE06 gap). In 73 cases drawn at random, a wider search from another seed found a passivated form over 0.1 eV lower in r²SCAN for 21, by up to 3.44 eV (74% of its binding energy). In 69 cases, VASP's r²SCAN binding energy on the same structures differed by 0.03 eV on average (0.5%).", "notes": ["The passivated site is the clean stack's own, which was built round this H.", "In each charge the search preferred forms in which the passivant stays as a cap on that atom. One with other bonds can be lower.", "The lone interstitial: In HSE06's charge +1 it brings the new bonds N14–Ga59 and N74–H286. In HSE06's charge −1 it brings the new bonds Ga46–H286, Ga48–H286 and Ga58–H286.", "With the passivant: No other charge was run, as no form had an orbital at the defect that could take one in that range. This cell can't show a shallow level."], "conventions": "Edges, levels and orbitals count from each functional's own valence edge of GaN, where that layer comes nearest to the bare defect, though a lone interstitial inside that layer counts from the edge at its own place. A built-in field makes that edge vary with depth, which moves any energy that changes the charge. A binding energy is what it takes to remove the passivant, and a reaction energy is negative where passivation gives energy off. An energy at an edge or at mid-gap has the Fermi level there in GaN, and each defect in its lowest held charge. Atoms keep their numbers in the clean stack, added ones follow those, and z runs across the layers. Each near atom is at its periodic image nearest the defect, so a bond may cross the cell's edge. An IAO charge is an atom's charge in our DFT code's intrinsic atomic orbitals.", "band_edges_eV": {"HSE06": {"GaN": {"valence": 0.0, "conduction": 3.21}, "amorphous Al₂O₃": {"valence": -1.45, "conduction": 3.99}}, "HISS": {"GaN": {"valence": 0.0, "conduction": 4.06}, "amorphous Al₂O₃": {"valence": -1.72, "conduction": 4.79}}, "TASK": {"GaN": {"valence": 0.0, "conduction": 3.11}, "amorphous Al₂O₃": {"valence": -1.28, "conduction": 4.83}}, "r²SCAN": {"GaN": {"valence": 0.0, "conduction": 2.36}, "amorphous Al₂O₃": {"valence": -1.18, "conduction": 3.19}}, "G₀W₀ from HSE06, in the bulk crystal, on HSE06's scale, with no like correction to the defect's levels": {"known_error": "G₀W₀'s edges aren't shown to be better than the hybrids'. It has no vertex terms or vibrations, its gap of Si is 1.41 eV, or 26% over the 1.12 measured at room temperature, and a start from r²SCAN made seven crystals' gaps 6 to 15% narrower.", "GaN": {"valence": -0.8, "conduction": 3.11}}}, "binding_energy_eV": {"against a free H atom": {"with both in charge 0": {"HSE06": 4.81, "HISS": 4.82, "r²SCAN": 4.75}, "at the valence edge": {"HSE06": 4.81, "HISS": 4.82, "r²SCAN": 4.75}, "at mid-gap": {"HSE06": 4.48, "HISS": 4.51, "r²SCAN": 4.32}, "at the conduction edge": {"HSE06": 2.88, "HISS": 2.48, "r²SCAN": 3.14}}, "against interstitial H, as found at one place 5.1 Å into the GaN": {"at the valence edge, where HSE06 gives that the charge +1": {"HSE06": 1.75, "r²SCAN": 2.23}, "at mid-gap, where HSE06 gives that the charge +1": {"HSE06": 3.03, "r²SCAN": 2.98}, "at the conduction edge, where HSE06 gives that the charge −1": {"HSE06": 2.34, "r²SCAN": 2.75}}}, "reaction_energy_at_mid-gap_eV": {"exchanging atoms with H₂ molecules": {"HSE06": -2.22, "HISS": -2.25, "r²SCAN": -1.99}}, "effect on the gap of GaN": {"bare, it has a deep level in the gap; with the passivant, it is neutral across the gap": ["HSE06", "HISS", "r²SCAN"]}, "lowest_held_charges_as_the_Fermi_level_rises_through_that_gap": {"bare": {"HSE06": ["0", "−1"], "HISS": ["0", "−1"], "TASK": ["0", "−1"], "r²SCAN": ["0", "−1"]}, "passivated": {"HSE06": ["0"], "HISS": ["0"], "r²SCAN": ["0"]}}, "charge_transition_levels_eV": {"bare": {"0/−1": {"HSE06": 1.28, "HISS": 1.72, "TASK": 0.7, "r²SCAN": 0.75}}, "passivated": "No deep level was found."}, "agreement_of_the_functionals": {"spread_of_the_binding_energy_at_mid-gap": "0.19 eV, or 4% of HSE06's binding energy", "all_give_the_reaction_with_the_elements_one_sign": true, "all_give_one_effect_on_the_gap": true}, "bare_at_mid-gap_in_HSE06": [{"charge": "−1", "net_spin_moment_mu_B": 0, "atoms": [{"atom": "N1", "bonds_angstrom": {"Ga17": 1.864, "Ga16": 1.866, "Ga28": 1.871}, "bond_angles_degrees": [111.5, 113.4, 113.9], "iao_charge": -0.92, "iao_charge_in_the_clean_stack": -0.82}], "largest_move_of_a_host_atom_angstrom": {"within 5 Å": 0.09, "beyond": 0.06}, "localised_orbitals": [{"eV": 0.74, "spin": "both", "filling": 1.0, "share_on_the_near_atoms": 0.91, "largest_shares": {"N1": 0.63}}], "included_correction_for_periodic_images_eV": 0.11}], "passivated_in_HSE06": [{"charge": "0", "net_spin_moment_mu_B": 0, "atoms": [{"atom": "N1", "bonds_angstrom": {"H166": 1.019, "Ga17": 1.958, "Ga16": 1.96, "Ga28": 1.968}, "bond_angles_degrees": [106.5, 106.5, 106.9, 110.8, 112.6, 113.1], "iao_charge": -0.82, "iao_charge_in_the_clean_stack": -0.82}, {"atom": "H166", "bonds_angstrom": {"N1": 1.019}, "iao_charge": 0.3, "iao_charge_in_the_clean_stack": 0.3}], "distances_across_the_defect_angstrom": {"N1–H166": 1.02}, "largest_move_of_a_host_atom_angstrom": {"within 5 Å": 0.0, "beyond": 0.0}, "included_correction_for_periodic_images_eV": 0.0, "near_atoms_angstrom": {"N1": [0.01, 0.01, 0.51], "H166": [-0.01, -0.01, -0.51], "Ga17": [1.83, 0.52, 1.02], "Ga16": [-0.4, -1.81, 1.11], "Ga28": [-1.33, 1.33, 1.09], "O210": [-2.16, -0.67, -1.95], "O190": [0.54, 2.32, -2.05], "O254": [1.58, -1.59, -2.23], "N10": [-3.06, 0.78, 0.43], "N2": [3.1, -0.79, 0.29], "N5": [0.91, -3.06, 0.35], "N15": [-2.21, -2.26, 0.59], "N3": [2.2, 2.33, 0.39], "N13": [-0.85, 3.11, 0.44], "Al259": [-2.27, -2.3, -1.22], "N32": [1.79, 0.53, 2.99], "N43": [-1.3, 1.3, 3.04], "N31": [-0.41, -1.77, 3.05], "Ga46": [0.03, 0.02, 3.67]}}], "hydrogen's_vibrations_in_r²SCAN": {"charge": "0", "stretches_with_only_that_bond's_atoms_moving_per_cm": [{"bond": "N1–H166", "length_angstrom": 1.022, "with_H": {"harmonic": 3422, "anharmonic_fundamental": 3274}, "with_D": {"harmonic": 2501, "anharmonic_fundamental": 2421}}], "harmonic_modes_of_its_H_with_all_other_atoms_held_per_cm": [930, 944, 3315], "their_zero_point_energy_eV": {"H": 0.322, "D": 0.228}}, "run_times": ["r²SCAN relaxation in our DFT code, 39 runs (284 to 286 atoms): 66 to 786 s each on 16 vCPUs (AMD EPYC, AMD EPYC 9755, AMD EPYC 9R45, Intel Xeon, Intel Xeon 6975P-C).", "search of the defect's forms with the learned potential PET-MAD, 4 runs (284 to 286 atoms): 179 to 578 s each on 16 vCPUs (AMD EPYC).", "r²SCAN single point with a search for lower states in our DFT code, 5 runs (285 to 286 atoms): 141 to 457 s each on 16 vCPUs (AMD EPYC, AMD EPYC 9755, Intel Xeon).", "r²SCAN rough single points on the proposed forms in our DFT code, 9 runs (284 to 286 atoms): 47 to 297 s each on 16 vCPUs (AMD EPYC, AMD EPYC 9755, Intel Xeon, Intel Xeon 6975P-C).", "r²SCAN single point with a search for lower states in our DFT code, 2 runs (284 atoms): 13 to 14 s each on one H200.", "HSE06 relaxation in our DFT code, 4 runs (285 to 286 atoms): 310 to 690 s each on 16 vCPUs (AMD EPYC, Intel Xeon).", "HSE06 single point with a search for lower states in our DFT code, 4 runs (285 to 286 atoms): 611 to 1,440 s each on 32 vCPUs (AMD EPYC, Intel Xeon).", "HSE06 relaxation in our DFT code, 4 runs (284 to 285 atoms): 14 to 39 s each on one H200.", "HSE06 single point with a search for lower states in our DFT code, 3 runs (284 atoms): 42 to 45 s each on one H200.", "HISS single point with a search for lower states in our DFT code, 3 runs (284 to 285 atoms): 51 to 68 s each on one H200.", "HISS single point with a search for lower states in our DFT code (285 atoms): 607 s on 32 vCPUs (AMD EPYC).", "TASK single point with a search for lower states in our DFT code, 3 runs (284 to 285 atoms): 132 to 240 s each on 16 vCPUs (AMD EPYC).", "relaxations with a learned potential, and not DFT, 7 runs (285 to 286 atoms): 6 to 17 s each on one shared H100.", "HSE06 single point with a search for lower states in our DFT code (285 atoms): 40 s on one H100.", "r²SCAN displacements of hydrogen in our DFT code (285 atoms): 380 s on 16 vCPUs (AMD EPYC).", "HSE06 relaxation in our DFT code (286 atoms): 382 s on 32 vCPUs (AMD EPYC)."]}